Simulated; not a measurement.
{"molecule": "PtCl2(tmeda)", "what": "How dichloro(tetramethylethylenediamine)platinum ionises, takes up an electron and breaks into ions, in the gas", "formula": "C6H16Cl2N2Pt", "ligands": {"tmeda": "tetramethylethylenediamine"}, "about": "Each species is calculated as one molecule in vacuum, in its lowest form found. Molecules are chosen to fill series, and some have never been made.", "series": ["The ions of MCl2(tmeda), in the gas", "The ions of PtCl2L (L neutral), in the gas", "Ions by the loss of Cl from MCl2(tmeda), in the gas", "Ions by the loss of Cl from PtCl2L (L neutral), in the gas", "Ions by the loss of tmeda from MCl2(tmeda), in the gas", "Ions by the loss of L from PtCl2L (L neutral), in the gas"], "method": {"program": "PySCF 2.15.1, with density fitting. Our own code converges most of its orbitals, by direct minimisation, moves the atoms, and does some of its sums in a faster order.", "structures": "Relaxed in ωB97X-D3(BJ) and def2-TZVP (def2-SVP on C and H past 12 atoms), with core potentials beyond Kr, and with diffuse s and p functions for an anion. Differences of its forces gave the harmonic vibrations. Hirshfeld's charges and spins rest on spherical, spin-restricted Hartree–Fock atoms in their ground configurations, with fractional fillings.", "search": "A neutral's shapes, conformers and spins were searched with the learned potential OrbMol-v2, and then with DFT. Each ion was relaxed in its likely spins, first in def2-SVP, from the neutral's structure, from forms that the potential proposed and, with up to 8 atoms, from stretched and bent ones. It's the lowest form that any start reached, even if its bonds changed. Other isomers weren't searched for, and may lie lower. A second search for PtCl2(tmeda)⁻ started with a neutral ligand pulled off. For tmeda⁺, a low form with other bonds that the search had passed over was then tried in ωB97M-V. Whatever its spin, such a further form is given only if, with the shared terms, it's over 0.05 eV below the first in ωB97M-V, and below it in another functional too.", "energies": "Differences of single points on those structures, with all electrons and scalar relativity (X2C), in x2c-TZVPPall with diffuse s, p and d functions (on H, x2c-TZVPall with a diffuse s). Each electronic state is the lowest found in ωB97X-D3(BJ), and the other methods start from it. Open shells are unrestricted, and so is a singlet where that was found to lower it. The main method is ωB97M-V, whose VV10 term is added after convergence, and B2GP-PLYP is a double hybrid. Each species has the spin that is lowest in ωB97M-V, unless all three other functionals put another lower. PBE0, and r²SCAN more so, tend to spread a hole or an extra electron too widely, which makes such ions too stable. An anion counts only if it holds its electron, in ωB97M-V and at its own structure, since the energy of one that doesn't depends on the basis.", "shared_terms": "Every method's value includes the same spin–orbit shift, from two-component X2C with Boettger's screening, in a split-valence basis, with 30% exact and 70% non-collinear Slater exchange, whose spin part is scaled where a transition metal's spin would otherwise change. In tests that scaling itself lowered a state by up to 0.14 eV (2% of an ionisation energy), and which states had it isn't recorded. The shift can also miss much of a degenerate level's lowering, which matters most in small radicals of heavy metals. Adiabatic values and thresholds are for 0 K, with the same unscaled zero-point energies. Vertical ones have none. An affinity is positive where the anion lies below the neutral.", "neutrals_whose_search_was_refined_in_PBE0-D3(BJ)_in_dft": ["PtCl2(tmeda)", "PtCl(tmeda)", "PtCl2", "tmeda"]}, "checks_against_measurements": ["On 24 measured vertical ionisation energies of transition metals' compounds (d⁰ and d¹⁰ halides and oxides, metallocenes and two carbonyls), ωB97M-V is off by a mean of 0.22 eV (2.3%), which passes the limit of 5% that was set beforehand, as do its trends. It had no case like this one, so this counts as unchecked.", "On 23 measured adiabatic ionisation energies of transition metals' compounds (small oxides, carbonyls, Cp compounds and three monofluorides), ωB97M-V is off by a mean of 0.22 eV (2.9%), which passes the limit of 5% that was set beforehand, as do its trends. It had no case like this one, so this counts as unchecked.", "On 36 measured adiabatic electron affinities of transition metals' compounds (mostly oxides and carbonyls, with only two halides), ωB97M-V is off by a mean of 0.20 eV (9.8%), which passes the limit of 12% that was set beforehand, as do its trends. It had no case like this one, so this counts as unchecked.", "On 14 measured vertical detachment energies (two thirds of them of metal halides' closed-shell anions), ωB97M-V is off by a mean of 0.13 eV (2.7%), but that is too few to judge. It gave no value for 1 more. Its mean signed error is -2.0%, and its largest is 0.22 eV. Its differences between related molecules are 17% off, and 5 of the 5 that are clearly not zero have the right sign. The other methods' mean errors are PBE0-D3(BJ) 11.1% on 14, r²SCAN-D4 15.0% on 14, B2GP-PLYP-D3(BJ) 5.4% on 14, CCSD(T) 1.2% on 14.", "On 16 measured thresholds of dissociative ionisation (of halomethanes, three hydrides and three carbonyls), ωB97M-V is off by a mean of 0.25 eV (2.1%), which passes the limit of 3% that was set beforehand, as do its trends. It had no case like this one, so this counts as unchecked.", "Vertical affinities and the other thresholds have no check of their own."], "check_of_the_search": "120 of these molecules, of up to 25 atoms, were drawn at random and calculated again from other starts, with twice the search. Of 63 main-group ones, 59 kept their ionisation energies and adiabatic affinity within 0.05 eV (about 0.5% of an ionisation energy), and in 1 a value changed by over 0.2 eV or only one search found the ion. Of 57 with a transition metal, 54 kept their ionisation energies and adiabatic affinity within 0.05 eV (about 0.5% of an ionisation energy), and in none a value changed by over 0.2 eV or only one search found the ion.", "check_in_a_second_code": "Psi4 1.11 repeated ωB97M-V's single points for 56 small molecules drawn at random, from its own first guess and with no search for the electronic state. Of 99 adiabatic ionisation energies and affinities, 88 agree within 0.02 eV (about 0.2% of an ionisation energy, or 1% of an affinity), and 9 differ by over 0.1 eV. In 8 of those Psi4's total energies are the higher, as they would be if it stopped in a higher state. The median difference is 0.3 meV. ", "ionisation": {"vertical_ionisation_energy": {"eV": {"ωB97M-V": 7.81, "PBE0-D3(BJ)": 7.53, "r²SCAN-D4": 7.31, "B2GP-PLYP-D3(BJ)": 7.83}, "agreement": "They agree on its sign, and span 0.52 eV (7% of ωB97M-V's).", "of_which_eV": {"spin–orbit": -0.22}}, "adiabatic_ionisation_energy": {"eV": {"ωB97M-V": 7.71, "PBE0-D3(BJ)": 7.44, "r²SCAN-D4": 7.25, "B2GP-PLYP-D3(BJ)": 7.62}, "agreement": "They agree on its sign, and span 0.46 eV (6% of ωB97M-V's).", "of_which_eV": {"zero-point": 0.01, "spin–orbit": -0.18}}, "the_ion's_relaxation_from_the_neutral's_structure_in_ωB97M-V_eV": -0.16, "the_orbital_that_is_emptied_in_ωB97M-V": {"percent_on": {"Pt 5d": 56, "Cl 3p": 42}, "rms_radius_Å": 1.8, "without_that_electron_it_is_a": "doublet"}}, "attachment": {"adiabatic_electron_affinity": {"the_ion_is": "loosely held pieces", "eV": {"ωB97M-V": 0.6, "PBE0-D3(BJ)": 0.59, "r²SCAN-D4": 0.56, "B2GP-PLYP-D3(BJ)": 0.31}, "agreement": "They agree on its sign, and span 0.29 eV (48% of ωB97M-V's).", "of_which_eV": {"zero-point": 0.17, "spin–orbit": 0.2}}, "anion's_vertical_detachment_energy": {"the_ion_is": "loosely held pieces", "eV": {"ωB97M-V": 3.95, "PBE0-D3(BJ)": 3.73, "r²SCAN-D4": 3.35, "B2GP-PLYP-D3(BJ)": 3.97}, "agreement": "They agree on its sign, and span 0.62 eV (16% of ωB97M-V's).", "of_which_eV": {"spin–orbit": -0.03}}, "the_extra_electron's_orbital_in_the_relaxed_anion_in_ωB97M-V": {"percent_on": {"Pt 5d": 70, "Cl 3p": 29}, "rms_radius_Å": 1.7, "without_that_electron_it_is_a": "triplet"}, "notes": ["At the neutral's structure, PtCl2(tmeda)⁻ isn't bound in these calculations, so no vertical affinity is given.", "PtCl2(tmeda)⁻ has 2 stretched or broken Pt–N bonds (4.54, 4.75 Å). Without the long bonds, its pieces are PtCl2 (Hirshfeld charge -0.83) and C6H16N2 (Hirshfeld charge -0.17).", "A spectrum is unlikely to show the adiabatic value, since that form is so unlike the neutral, and a barrier may lie between them.", "With its dipole of 11.4 D in ωB97M-V, the neutral probably does hold an electron at its own structure, in a diffuse orbital, by up to a few tenths of an eV."]}, "breaking": {"a_threshold_is": "The least energy that an electron has to bring, for two parts at rest in their lowest forms. An ion can appear later than that, since no barrier or rate of breaking is calculated, and attachment happens only at the molecule's resonances, which aren't calculated either. A negative threshold means that the step gives out energy. To break a bond into neutrals or an ion pair, an electron usually has to excite the molecule first, which can take several eV more than the energy given. Only the breaks that are listed were calculated, and another, such as one within a ligand or the loss of H2 or HX, may need less.", "breaks": [{"parts": [{"species": "PtCl(tmeda)", "name": "chloro(tetramethylethylenediamine)platinum", "spins": {"PtCl(tmeda)": "doublet", "PtCl(tmeda)⁺": "singlet", "PtCl(tmeda)⁻": "singlet"}, "in_ωB97M-V_eV": {"adiabatic ionisation energy": 5.93, "adiabatic electron affinity, to PtCl(tmeda)⁻ (rearranged)": 0.94}, "notes": ["PtCl(tmeda)⁻ has 1 stretched or broken Pt–N bond (4.19 Å).", "In the search's def2-SVP, the lowest form with the neutral's bonds is a triplet 1.8 eV higher, which may not be a minimum."]}, {"species": "Cl", "name": "chlorine atom", "spins": {"Cl": "doublet", "Cl⁺": "triplet", "Cl⁻": "singlet"}, "in_ωB97M-V_eV": {"adiabatic ionisation energy": 12.99, "adiabatic electron affinity": 3.59}}], "thresholds": [{"bond dissociation energy at 0 K": "PtCl2(tmeda) → PtCl(tmeda) + Cl", "eV": {"ωB97M-V": 4.04, "PBE0-D3(BJ)": 4.04, "r²SCAN-D4": 4.08, "B2GP-PLYP-D3(BJ)": 4.06}, "agreement": "They agree on its sign, and span 0.04 eV (1% of ωB97M-V's).", "of_which_eV": {"zero-point": -0.09, "spin–orbit": -0.03}}, {"dissociative ionisation": "e⁻ + PtCl2(tmeda) → PtCl(tmeda)⁺ + Cl + 2 e⁻", "eV": {"ωB97M-V": 9.97, "PBE0-D3(BJ)": 9.87, "r²SCAN-D4": 9.91, "B2GP-PLYP-D3(BJ)": 9.89}, "agreement": "They agree on its sign, and span 0.10 eV (1% of ωB97M-V's).", "of_which_eV": {"zero-point": -0.03, "spin–orbit": -0.08}, "dissociation_energy_of_PtCl2(tmeda)⁺_into_these_in_ωB97M-V_eV": 2.26}, {"dissociative ionisation": "e⁻ + PtCl2(tmeda) → PtCl(tmeda) + Cl⁺ + 2 e⁻", "eV": {"ωB97M-V": 17.02, "PBE0-D3(BJ)": 17.01, "r²SCAN-D4": 17.11, "B2GP-PLYP-D3(BJ)": 16.95}, "agreement": "They agree on its sign, and span 0.16 eV (1% of ωB97M-V's).", "of_which_eV": {"zero-point": -0.09, "spin–orbit": -0.01}, "dissociation_energy_of_PtCl2(tmeda)⁺_into_these_in_ωB97M-V_eV": 9.31}, {"dissociative attachment": "e⁻ + PtCl2(tmeda) → PtCl(tmeda)⁻ (rearranged) + Cl", "eV": {"ωB97M-V": 3.09, "PBE0-D3(BJ)": 3.06, "r²SCAN-D4": 3.08, "B2GP-PLYP-D3(BJ)": 2.94}, "agreement": "They agree on its sign, and span 0.15 eV (5% of ωB97M-V's).", "of_which_eV": {"zero-point": -0.16, "spin–orbit": 0.09}, "dissociation_energy_of_PtCl2(tmeda)⁻_into_these_in_ωB97M-V_eV": 3.69}, {"dissociative attachment": "e⁻ + PtCl2(tmeda) → PtCl(tmeda) + Cl⁻", "eV": {"ωB97M-V": 0.45, "PBE0-D3(BJ)": 0.52, "r²SCAN-D4": 0.51, "B2GP-PLYP-D3(BJ)": 0.55}, "agreement": "They agree on its sign, and span 0.10 eV (22% of ωB97M-V's).", "of_which_eV": {"zero-point": -0.09, "spin–orbit": 0.01}, "dissociation_energy_of_PtCl2(tmeda)⁻_into_these_in_ωB97M-V_eV": 1.05}, {"ion pair": "e⁻ + PtCl2(tmeda) → PtCl(tmeda)⁺ + Cl⁻ + e⁻", "eV": {"ωB97M-V": 6.38, "PBE0-D3(BJ)": 6.35, "r²SCAN-D4": 6.34, "B2GP-PLYP-D3(BJ)": 6.38}, "agreement": "They agree on its sign, and span 0.04 eV (1% of ωB97M-V's).", "of_which_eV": {"zero-point": -0.03, "spin–orbit": -0.04}}]}, {"parts": [{"species": "PtCl2", "name": "platinum dichloride", "spins": {"PtCl2": "triplet", "PtCl2⁺": "quartet", "PtCl2⁻": "doublet"}, "in_ωB97M-V_eV": {"adiabatic ionisation energy": 10.56, "adiabatic electron affinity": 3.62}}, {"species": "tmeda", "name": "tetramethylethylenediamine", "spins": {"tmeda": "singlet", "tmeda⁺": "doublet"}, "in_ωB97M-V_eV": {"adiabatic ionisation energy": 7.19}, "notes": ["No form of tmeda⁻ was found that holds its electron and lies less than 1 eV above tmeda, in ωB97X-D3(BJ) and without zero-point energy."]}], "thresholds": [{"bond dissociation energy at 0 K": "PtCl2(tmeda) → PtCl2 + tmeda", "eV": {"ωB97M-V": 3.42, "PBE0-D3(BJ)": 3.24, "r²SCAN-D4": 3.1, "B2GP-PLYP-D3(BJ)": 3.7}, "agreement": "They agree on its sign, and span 0.60 eV (18% of ωB97M-V's).", "of_which_eV": {"zero-point": -0.17, "spin–orbit": -0.11}}, {"dissociative ionisation": "e⁻ + PtCl2(tmeda) → PtCl2⁺ + tmeda + 2 e⁻", "eV": {"ωB97M-V": 13.98, "PBE0-D3(BJ)": 13.64, "r²SCAN-D4": 13.54, "B2GP-PLYP-D3(BJ)": 14.11}, "agreement": "They agree on its sign, and span 0.57 eV (4% of ωB97M-V's).", "of_which_eV": {"zero-point": -0.16, "spin–orbit": -0.06}, "dissociation_energy_of_PtCl2(tmeda)⁺_into_these_in_ωB97M-V_eV": 6.27}, {"dissociative ionisation": "e⁻ + PtCl2(tmeda) → PtCl2 + tmeda⁺ + 2 e⁻", "eV": {"ωB97M-V": 10.6, "PBE0-D3(BJ)": 10.03, "r²SCAN-D4": 9.7, "B2GP-PLYP-D3(BJ)": 10.65}, "agreement": "They agree on its sign, and span 0.95 eV (9% of ωB97M-V's).", "of_which_eV": {"zero-point": -0.2, "spin–orbit": -0.11}, "dissociation_energy_of_PtCl2(tmeda)⁺_into_these_in_ωB97M-V_eV": 2.89}, {"dissociative attachment": "e⁻ + PtCl2(tmeda) → PtCl2⁻ + tmeda", "eV": {"ωB97M-V": -0.2, "PBE0-D3(BJ)": -0.17, "r²SCAN-D4": -0.13, "B2GP-PLYP-D3(BJ)": 0.11}, "agreement": "They disagree on its sign, and span 0.31 eV (155% of ωB97M-V's).", "of_which_eV": {"zero-point": -0.18, "spin–orbit": -0.16}, "dissociation_energy_of_PtCl2(tmeda)⁻_into_these_in_ωB97M-V_eV": 0.39}, {"ion pair": "e⁻ + PtCl2(tmeda) → PtCl2⁻ + tmeda⁺ + e⁻", "eV": {"ωB97M-V": 6.98, "PBE0-D3(BJ)": 6.62, "r²SCAN-D4": 6.46, "B2GP-PLYP-D3(BJ)": 7.07}, "agreement": "They agree on its sign, and span 0.61 eV (9% of ωB97M-V's).", "of_which_eV": {"zero-point": -0.21, "spin–orbit": -0.16}}]}], "notes": ["In ωB97M-V the lowest dissociative ionisation here is e⁻ + PtCl2(tmeda) → PtCl(tmeda)⁺ + Cl + 2 e⁻, at 9.97 eV. Another is lower in r²SCAN-D4.", "In ωB97M-V the lowest dissociative attachment here is e⁻ + PtCl2(tmeda) → PtCl2⁻ + tmeda, at -0.20 eV. It's the lowest in the other methods too."]}, "structures": [{"species": "PtCl2(tmeda)", "spin": "singlet", "in_ωB97X-D3(BJ)": {"parts": [{"part": "Pt", "count": 1, "Hirshfeld_charge_e": 0.22}, {"part": "Cl", "count": 2, "distances_Å": {"Pt–Cl": 2.283}, "Hirshfeld_charge_e": -0.34}, {"part": "tmeda", "count": 1, "distances_Å": {"Pt–N": [2.105, 2.105]}, "Hirshfeld_charge_e": 0.46}], "angles_degrees": {"Cl–Pt–Cl": [92], "Cl–Pt–N": [91, 176], "N–Pt–N": [86]}, "zero_point_energy_eV": 6.338, "atoms_Å": "Pt 0.000 0.000 0.000; Cl -1.564 -0.790 -1.463; Cl 1.612 0.021 -1.616; C 2.062 1.989 0.919; N 1.343 0.792 1.415; C 2.338 -0.240 1.783; C 0.507 1.179 2.580; C -0.583 0.155 2.817; N -1.386 -0.047 1.583; C -2.103 -1.339 1.680; C -2.381 1.035 1.403; H 2.672 1.698 0.057; H 1.330 2.737 0.589; H 2.694 2.405 1.722; H 2.878 -0.531 0.874; H 3.040 0.159 2.536; H 1.831 -1.126 2.182; H 0.063 2.158 2.354; H 1.134 1.298 3.481; H -0.140 -0.815 3.081; H -1.235 0.463 3.654; H -2.688 -1.485 0.766; H -1.369 -2.152 1.755; H -2.759 -1.338 2.569; H -3.107 1.028 2.236; H -2.895 0.867 0.449; H -1.877 2.007 1.359"}}, {"species": "PtCl2(tmeda)⁺", "spin": "doublet", "⟨S²⟩_in_ωB97M-V": 0.75, "spins_relaxed": ["doublet", "quartet"], "starts_relaxed": {"by the learned potential": 26, "by DFT": 4}, "in_ωB97X-D3(BJ)": {"parts": [{"part": "Pt", "count": 1, "Hirshfeld_charge_e": 0.46, "Hirshfeld_spin": 0.55}, {"part": "Cl", "count": 2, "distances_Å": {"Pt–Cl": 2.215}, "Hirshfeld_charge_e": -0.12, "Hirshfeld_spin": 0.21}, {"part": "tmeda", "count": 1, "distances_Å": {"Pt–N": [2.107, 2.107]}, "Hirshfeld_charge_e": 0.77, "Hirshfeld_spin": 0.03}], "angles_degrees": {"Cl–Pt–Cl": [96], "Cl–Pt–N": [91, 168], "N–Pt–N": [85]}, "zero_point_energy_eV": 6.352, "atoms_Å": "Pt 0.000 0.000 0.000; Cl -1.731 0.082 -1.379; Cl 1.541 0.188 -1.580; C 2.150 1.597 1.340; N 1.454 0.288 1.497; C 2.473 -0.802 1.482; C 0.711 0.285 2.793; C -0.354 -0.785 2.764; N -1.257 -0.564 1.594; C -1.982 -1.830 1.294; C -2.255 0.501 1.904; H 2.732 1.587 0.413; H 1.405 2.402 1.291; H 2.817 1.758 2.201; H 3.010 -0.775 0.528; H 3.179 -0.649 2.313; H 1.986 -1.780 1.586; H 0.263 1.279 2.921; H 1.414 0.126 3.625; H 0.095 -1.781 2.654; H -0.944 -0.786 3.694; H -2.678 -1.661 0.465; H -1.260 -2.605 1.008; H -2.537 -2.150 2.190; H -2.852 0.194 2.777; H -2.910 0.639 1.037; H -1.748 1.449 2.118"}}, {"species": "PtCl2(tmeda)⁻", "spin": "doublet", "⟨S²⟩_in_ωB97M-V": 0.75, "starts_relaxed": {"by the learned potential": 22, "by DFT": 5}, "in_ωB97X-D3(BJ)": {"parts": [{"part": "Pt", "count": 1, "Hirshfeld_charge_e": -0.04, "Hirshfeld_spin": 0.81}, {"part": "Cl", "count": 2, "distances_Å": {"Pt–Cl": 2.255}, "Hirshfeld_charge_e": -0.4, "Hirshfeld_spin": 0.1}, {"part": "tmeda", "count": 1, "distances_Å": {"Pt–N": [4.538, 4.749]}, "Hirshfeld_charge_e": -0.17, "Hirshfeld_spin": 0.0}], "angles_degrees": {"Cl–Pt–Cl": [179], "Cl–Pt–N": [72, 79, 100, 107], "N–Pt–N": [37]}, "zero_point_energy_eV": 6.165, "atoms_Å": "Pt 0.000 0.000 0.000; Cl -1.904 -1.203 0.115; Cl 1.915 1.192 -0.083; C -0.161 -3.259 3.122; N 0.671 -2.315 3.845; C 1.355 -2.935 4.958; C 1.574 -1.627 2.932; C 2.410 -0.518 3.563; N 1.663 0.389 4.431; C 2.542 1.418 4.950; C 0.509 0.979 3.761; H -0.909 -3.698 3.803; H -0.691 -2.744 2.307; H 0.431 -4.093 2.676; H 0.622 -3.442 5.607; H 2.107 -3.695 4.634; H 1.866 -2.170 5.562; H 0.972 -1.209 2.110; H 2.284 -2.343 2.454; H 3.227 -0.951 4.169; H 2.889 0.030 2.723; H 1.993 2.060 5.658; H 3.385 0.957 5.491; H 2.964 2.070 4.151; H 0.789 1.550 2.852; H -0.004 1.656 4.463; H -0.200 0.194 3.467"}}], "run_times": ["ωB97X-D3(BJ) relaxations of a neutral species, with its vibrations, and its single points in four functionals and with spin–orbit coupling, and its ions at that structure, its Hartree–Fock orbitals and its dipole in small fields, in PySCF, 2 runs (26 to 27 atoms): 1,960 to 2,510 s each on 16 vCPUs (AMD EPYC).", "search over the ions' shapes, conformers and spins, with the learned potential OrbMol-v2, 4 runs (3 to 27 atoms): 13 to 220 s each on 4 vCPUs (AMD EPYC, Intel Xeon).", "ωB97X-D3(BJ) relaxations of a cation, with its vibrations, and its single points in four functionals and with spin–orbit coupling, in PySCF, 2 runs (26 to 27 atoms): 1,370 to 2,929 s each on 16 vCPUs (AMD EPYC, Intel Xeon).", "ωB97X-D3(BJ) relaxations of an anion, with its vibrations, and its single points in four functionals and with spin–orbit coupling, in PySCF, 2 runs (26 to 27 atoms): 2,357 to 3,099 s each on 16 vCPUs (AMD EPYC, Intel Xeon).", "ωB97X-D3(BJ) relaxations of an anion, with its vibrations, and its single points in four functionals and with spin–orbit coupling, in PySCF (27 atoms): 3,674 s on 32 vCPUs (AMD EPYC).", "ωB97X-D3(BJ) relaxations of a neutral species, with its vibrations, and its single points in four functionals and with spin–orbit coupling, and its ions at that structure, its Hartree–Fock orbitals and its dipole in small fields, in PySCF, 2 runs (1 to 3 atoms): 20 to 477 s each on 4 vCPUs (AMD EPYC).", "ωB97X-D3(BJ) relaxations of a cation, with its vibrations, and its single points in four functionals and with spin–orbit coupling, in PySCF, 2 runs (1 to 3 atoms): 14 to 409 s each on 4 vCPUs (AMD EPYC, Intel Xeon).", "ωB97X-D3(BJ) relaxations of an anion, with its vibrations, and its single points in four functionals and with spin–orbit coupling, in PySCF, 2 runs (1 to 3 atoms): 13 to 455 s each on 4 vCPUs (AMD EPYC, Intel Xeon).", "ωB97X-D3(BJ) relaxations of a neutral species, with its vibrations, and its single points in four functionals and with spin–orbit coupling, and its ions at that structure, its Hartree–Fock orbitals and its dipole in small fields, in PySCF (24 atoms): 920 s on 8 vCPUs (AMD EPYC).", "ωB97X-D3(BJ) relaxations of a cation, with its vibrations, and its single points in four functionals and with spin–orbit coupling, in PySCF, 2 runs (24 atoms): 531 to 1,461 s each on 8 vCPUs (AMD EPYC).", "ωB97X-D3(BJ) relaxations of an anion, in PySCF (24 atoms): 140 s on 8 vCPUs (AMD EPYC)."]}